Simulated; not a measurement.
{"formula": "MgZnSe2", "space_group": "P-4m2", "property": "a dopant's or impurity's charge states, levels and formation energy", "of": {"defect": "As on Zn's site"}, "series": ["Guests on Zn's site in MgZnSe2 (P-4m2)", "As on Zn's site in different crystals"], "results": {"r²SCAN+rVV10": {"method": {"name": "r²SCAN+rVV10 supercell at one k-point, searched from several starting structures in PBEsol, corrected for its size, and set against HSE06's band edges, with the energies of the states that are stable or nearly so from a larger supercell of 96 atoms", "program": "VASP 6.6.1 for the supercells and the alignment of the band edges, and our DFT code for the host's permittivities, gap in HSE06 and competing phases, with our own scripts for the search, the relaxations and the size correction", "known_error": "As it's run here, against 16 measured levels of s and p elements on a site (12 in Si or Ge), this method was 0.09 eV off on average, or 7% of the gap (34% at worst), where guessing mid-gap is 31% off. That passed our mark. It gave no value for 2 more. The tests of the method as it's run here weren't blind: the calculation, and our rules for which values count, were refined after results on those cases had been seen, though nothing was fitted to them. Formation energies were checked only for 8 interstitial 3d metals in Si, and were 0.43 eV (16%) from measured ones on average, and mostly too low.", "formation_energies": "They are VASP's, all raised by 0.02 eV, which is our DFT code's difference from it on single points at a charge of +1, each with its own elements. That is because VASP's PAW files here are lighter."}, "values": {"host_band_gap_in_HSE06_eV": 2.94, "stable_charges": [2, 1, 0, -1], "transition_levels": [{"charges": "+2/+1", "above_valence_band_eV": 0.22, "below_conduction_band_eV": 2.73}, {"charges": "+1/0", "above_valence_band_eV": 1.84, "below_conduction_band_eV": 1.1}, {"charges": "0/-1", "above_valence_band_eV": 2.37, "below_conduction_band_eV": 0.57}], "formation_energy_with_fermi_level_at_valence_band_top_eV": {"+3": 0.06, "+2": -0.3, "+1": -0.09, "0": 1.75, "-1": 4.13, "-2": 7.28, "-3": 10.74}, "formation_energy_with_fermi_level_in_mid_gap_eV": 1.39, "growth_for_these_energies": {"favours_the_defect": "most", "chemical_potentials_from_elements_at_0_K_eV": {"As": 0.0, "Zn": -1.43}, "in_equilibrium_with": ["the phases into which the crystal would decompose, in its place", "elemental As", "solid As₂Se₃ from the Materials Project", "solid ZnSe from the Materials Project"]}, "unpaired_electrons": {"+2": 1, "+1": 0, "0": 1, "-1": 0}, "capture_of_a_carrier": {"charge_before": 0, "captures": "hole", "zero_phonon_line_eV": 1.84, "relaxation_energy_eV": 0.9, "mean_phonon_energy_meV": 16, "huang_rhys_factor": 55.6, "classical_barrier_to_nonradiative_capture_eV": 0.25, "emission_peak_if_radiative_eV": 0.94, "emission_width_at_300_K_eV": 0.52}}, "bader_charges": {"method": "Bader's partition of r²SCAN+rVV10's density in our DFT code, on VASP's structures and spins, in units of e. They are usually much smaller than formal charges.", "by_the_cell's_charge": {"+2": {"guest": 0.67, "atom_that_it_replaces": 0.85, "nearest_neighbours": [{"element": "Se", "count": 4, "mean_charge": -0.9, "in_the_perfect_crystal": -1.25}]}, "+1": {"guest": 0.68, "atom_that_it_replaces": 0.85, "nearest_neighbours": [{"element": "Se", "count": 4, "mean_charge": -1.05, "in_the_perfect_crystal": -1.25}]}, "0": {"guest": 0.41, "atom_that_it_replaces": 0.85, "nearest_neighbours": [{"element": "Se", "count": 4, "mean_charge": -1.14, "in_the_perfect_crystal": -1.25}]}, "−1": {"guest": -0.02, "atom_that_it_replaces": 0.85, "nearest_neighbours": [{"element": "Mg", "count": 2, "mean_charge": 1.65, "in_the_perfect_crystal": 1.64}, {"element": "Se", "count": 3, "mean_charge": -1.16, "in_the_perfect_crystal": -1.25}]}}}, "second_code": {"method": "Our DFT code repeated the stable states in r²SCAN+rVV10 as single points on VASP's structures and spins, with its own PAW files and its own energies of the elements. It then searched each for a lower electronic state, with the spin free and the atoms held. The structures, the band edges, any change in a larger supercell and any hydrogen-like estimate are taken from the first calculation, so those aren't checked.", "levels_above_valence_band": {"(+2/+1)": {"VASP_eV": 0.22, "dft_eV": 0.24, "difference_as_percent_of_the_gap": 0.7}, "(+1/0)": {"VASP_eV": 1.84, "dft_eV": 1.85, "difference_as_percent_of_the_gap": 0.2}, "(0/−1)": {"VASP_eV": 2.37, "dft_eV": 2.37, "difference_as_percent_of_the_gap": 0.0}}, "formation_energy_from_the_elements_in_mid_gap": {"VASP_eV": 2.79, "dft_eV": 2.81, "difference_as_percent": 0.7}, "search_by_charge": {"+2": "It found no state more than 0.05 eV lower.", "+1": "It found no state more than 0.05 eV lower.", "0": "It found no state more than 0.05 eV lower.", "−1": "It found no state more than 0.05 eV lower."}}, "g0w0": {"method": "Our DFT code ran G₀W₀ from r²SCAN, without spin–orbit coupling, on the host's own cell, with a k-mesh of 4×4×3, and on the defect's closed shells, with the supercell's 48 sites and one k-point. A closed shell's quasiparticle gives the level with the atoms held, and our own code corrects that for the cell's size, taking its charge as a point. VASP's energy of the relaxation that follows is added where an electron leaves, and subtracted where one arrives. A level that takes several electrons at once is the mean of its steps. These levels weren't converged in the cell's size or checked against measurements, and a d or f level can depend strongly on the functional from which G₀W₀ starts.", "host's_gap_eV": 3.52, "levels": {"(+2/+1)": {"r²SCAN+rVV10's_level_as_percent_of_HSE06's_gap": 7, "G₀W₀'s_level_above_its_valence_band_eV": 0.53, "as_percent_of_its_gap": 15, "steps": [{"from_charge": 1, "to_charge": 2, "G₀W₀'s_level_with_the_atoms_held_eV": 0.16, "r²SCAN+rVV10's_relaxation_energy_eV": 0.3, "change_in_a_larger_supercell_eV": 0.07}]}, "(+1/0)": {"r²SCAN+rVV10's_level_as_percent_of_HSE06's_gap": 63, "G₀W₀'s_level_above_its_valence_band_eV": 2.25, "as_percent_of_its_gap": 64, "steps": [{"from_charge": 1, "to_charge": 0, "G₀W₀'s_level_with_the_atoms_held_eV": 3.01, "r²SCAN+rVV10's_relaxation_energy_eV": 0.77, "change_in_a_larger_supercell_eV": 0.01}]}, "(0/−1)": {"r²SCAN+rVV10's_level_as_percent_of_HSE06's_gap": 81, "G₀W₀'s_level_above_its_valence_band_eV": 2.74, "as_percent_of_its_gap": 78, "steps": [{"from_charge": -1, "to_charge": 0, "G₀W₀'s_level_with_the_atoms_held_eV": 2.26, "r²SCAN+rVV10's_relaxation_energy_eV": 0.49, "change_in_a_larger_supercell_eV": -0.01}]}}}}, "HSE06": {"method": {"name": "HSE06 supercell at one k-point, with the atoms relaxed from where r²SCAN+rVV10 left them after a search in PBEsol, and corrected for its size, with r²SCAN+rVV10's changes of energy in a larger supercell of 96 atoms", "program": "Our DFT code, after the semilocal runs in VASP 6.6.1, with our own scripts for the search, the relaxations and the size correction", "known_error": "As it's run here, against 18 measured levels of s and p elements on a site (13 in Si or Ge), this method was 0.08 eV off on average, or 9% of the gap (36% at worst), and mostly too high, where guessing mid-gap is 32% off. That passed our mark. The tests of the method as it's run here weren't blind: the calculation, and our rules for which values count, were refined after results on those cases had been seen, though nothing was fitted to them."}, "values": {"host_band_gap_eV": 2.94, "stable_charges": [2, 1, 0, -1], "transition_levels": [{"charges": "+2/+1", "above_valence_band_eV": 0.31, "below_conduction_band_eV": 2.64}, {"charges": "+1/0", "above_valence_band_eV": 1.89, "below_conduction_band_eV": 1.05}, {"charges": "0/-1", "above_valence_band_eV": 2.35, "below_conduction_band_eV": 0.59}], "capture_of_a_carrier": {"charge_before": 0, "captures": "hole", "zero_phonon_line_eV": 1.89, "relaxation_energy_eV": 1.01, "mean_phonon_energy_meV": 17, "huang_rhys_factor": 60.3, "classical_barrier_to_nonradiative_capture_eV": 0.19, "emission_peak_if_radiative_eV": 0.89, "emission_width_at_300_K_eV": 0.55}}}, "DD-RSH-CAM": {"method": {"name": "DD-RSH-CAM supercell at one k-point, with the atoms relaxed from where r²SCAN+rVV10 left them after a search in PBEsol, and corrected for its size, with r²SCAN+rVV10's changes of energy in a larger supercell of 96 atoms", "program": "Our DFT code, after the semilocal runs in VASP 6.6.1, with our own scripts for the search, the relaxations and the size correction", "known_error": "As it's run here, against 16 measured levels of s and p elements on a site (13 in Si or Ge), this method was 0.10 eV off on average, or 10% of the gap (42% at worst), and mostly too high, where guessing mid-gap is 31% off. That passed our mark. It gave no value for 2 more. The tests of the method as it's run here weren't blind: the calculation, and our rules for which values count, were refined after results on those cases had been seen, though nothing was fitted to them."}, "values": {"host_band_gap_eV": 3.75, "stable_charges": [3, 2, 1, 0, -1, -2], "transition_levels": [{"charges": "+3/+2", "above_valence_band_eV": 0.28, "below_conduction_band_eV": 3.47}, {"charges": "+2/+1", "above_valence_band_eV": 0.78, "below_conduction_band_eV": 2.97}, {"charges": "+1/0", "above_valence_band_eV": 2.3, "below_conduction_band_eV": 1.45}, {"charges": "0/-1", "above_valence_band_eV": 2.8, "below_conduction_band_eV": 0.95}, {"charges": "-1/-2", "above_valence_band_eV": 3.73, "below_conduction_band_eV": 0.02}], "capture_of_a_carrier": {"charge_before": 0, "captures": "hole", "zero_phonon_line_eV": 2.3, "relaxation_energy_eV": 1.07, "mean_phonon_energy_meV": 17, "huang_rhys_factor": 62.6, "classical_barrier_to_nonradiative_capture_eV": 0.36, "emission_peak_if_radiative_eV": 1.24, "emission_width_at_300_K_eV": 0.56}}}}, "agreement": "The functionals r²SCAN+rVV10, HSE06 and DD-RSH-CAM agree that this defect can turn positive (a donor level) or negative (an acceptor level), but not on its charges: in r²SCAN+rVV10 and HSE06 it is stable at a charge of +2, +1, 0 and −1; in DD-RSH-CAM at +3, +2, +1, 0, −1 and −2. A level counts here however deep it is, and needn't dope the crystal. Of the levels that can be compared, (+2/+1) differs most: r²SCAN+rVV10, HSE06 and DD-RSH-CAM put it 7%, 11% and 21% of the way up their gaps, and differ by 14% of the gap. These results aren't independent: the hybrids start from r²SCAN+rVV10's structures and spins, or from each other's, and try no other charge, and r²SCAN+rVV10 takes HSE06's band edges.", "formation_energy_from_the_elements_in_mid_gap": {"about": "The guest comes from its element at 0 K, and any atom that it replaces returns to its own, so no compound limits their chemical potentials. The Fermi level is in the middle of HSE06's gap, and each method has its own lowest charge there. The elements have r²SCAN's structures and magnetic orders in each method, but for weak moments and moves worth under 0.05 eV, and any change that r²SCAN found in a larger supercell is added in each. Unless it's noted otherwise, the r²SCAN and rev-vdW-DF2 values are VASP's, shifted by our DFT code's difference from it on single points in r²SCAN. The HSE06 value comes from the same code and supercells as its levels, with no dispersion forces. The rev-vdW-DF2 value comes from single points in VASP on r²SCAN's structures and spins, at each charge within 0.5 eV of the lowest in r²SCAN. HSE06's and rev-vdW-DF2's formation energies haven't been checked against measurements.", "r²SCAN+rVV10": {"program": "VASP, shifted towards our DFT code", "charge": 1, "energy_eV": 2.81}, "HSE06": {"program": "our DFT code", "charge": 1, "energy_eV": 3.02, "by_charge_with_fermi_level_at_valence_band_top_eV": {"+2": 1.24, "+1": 1.55, "0": 3.44, "−1": 5.79}}, "rev-vdW-DF2": {"program": "VASP, shifted towards our DFT code", "charge": 1, "energy_eV": 2.35}, "agreement": {"on_the_sign": "they agree", "spread_eV": 0.67, "spread_as_percent_of_the_mean_size": 25}}, "explaining_quantities": {"about": "These are for the first supercell, and the charges that came out stable, except those whose energy is only an estimate. Each functional relaxes from the last one's structure, and stops once it's predicted to gain under 8 meV more (16 in r²SCAN, after its first step), so distances may be a few hundredths of an Å off its own minimum, or still the last one's. One k-point can split bonds that should be equal, by as much as 6% for a soft centre in a narrow gap, and so a splitting of that size doesn't show a real distortion. A guest's move off its site may be false too. Orbitals are Kohn–Sham ones at the supercell's one k-point, which misses the band edges, and count from that functional's own valence-band top with no correction for the cell's charge, so they aren't transition levels. The nearest atoms needn't all be bonded.", "host_band_edges_on_r²SCAN+rVV10's_structure_with_the_mean_potentials_aligned": {"r²SCAN+rVV10": {"valence_band_top_eV": 0.0, "conduction_band_bottom_eV": 2.42}, "HSE06": {"valence_band_top_eV": -0.35, "conduction_band_bottom_eV": 2.6}}, "host_static_permittivity_in_r²SCAN_principal_values": [7.8, 8.1, 8.1], "r²SCAN+rVV10": {"moments_and_shares": "within VASP's atomic spheres", "nearest_atoms_of_the_replaced_atom_Å": {"Se": [2.47, 2.47, 2.47, 2.47]}, "by_charge": {"+2": {"no_atom_moved_in_this_functional": true, "nearest_atoms_Å": {"Se": [2.51, 2.51, 2.52, 2.52]}, "guest_off_its_site_Å": 0.01, "largest_move_of_a_host_atom_Å": 0.17, "the_cell's_moment_μB": 1, "moment_on_the_guest_μB": 0.08, "highest_filled_orbital": {"eV": 0.0, "percent_on_the_guest": 16}, "lowest_empty_orbital": {"eV": 0.43, "percent_on_the_guest": 17}}, "+1": {"no_atom_moved_in_this_functional": true, "nearest_atoms_Å": {"Se": [2.59, 2.59, 2.6, 2.6]}, "guest_off_its_site_Å": 0.02, "largest_move_of_a_host_atom_Å": 0.16, "the_cell's_moment_μB": 0, "highest_filled_orbital": {"eV": 0.29, "percent_on_the_guest": 15}, "lowest_empty_orbital": {"eV": 2.23, "percent_on_the_guest": 42}}, "0": {"no_atom_moved_in_this_functional": true, "nearest_atoms_Å": {"Se": [2.56, 2.61, 2.62, 3.03]}, "guest_off_its_site_Å": 0.68, "largest_move_of_a_host_atom_Å": 0.31, "the_cell's_moment_μB": 1, "moment_on_the_guest_μB": 0.33, "highest_filled_orbital": {"eV": 1.12, "percent_on_the_guest": 47}, "lowest_empty_orbital": {"eV": 2.2, "percent_on_the_guest": 55}}, "-1": {"nearest_atoms_Å": {"Se": [2.59, 2.64, 2.67], "Mg": [3.1, 3.12]}, "guest_off_its_site_Å": 1.0, "largest_move_of_a_host_atom_Å": 0.41, "the_cell's_moment_μB": 0, "highest_filled_orbital": {"eV": 1.66, "percent_on_the_guest": 52}, "lowest_empty_orbital": {"eV": 3.13, "percent_on_the_guest": 33}}}}, "HSE06": {"moments_and_shares": "Hirshfeld's and Voronoi's, in our DFT code", "nearest_atoms_of_the_replaced_atom_Å": {"Se": [2.47, 2.47, 2.47, 2.47]}, "by_charge": {"+2": {"nearest_atoms_Å": {"Se": [2.46, 2.46, 2.47, 2.47]}, "guest_off_its_site_Å": 0.0, "largest_move_of_a_host_atom_Å": 0.16, "the_cell's_moment_μB": 1, "moment_on_the_guest_μB": 0.09, "highest_filled_orbital": {"eV": 0.35, "percent_on_the_guest": 14}, "lowest_empty_orbital": {"eV": 1.2, "percent_on_the_guest": 14}}, "+1": {"nearest_atoms_Å": {"Se": [2.55, 2.56, 2.57, 2.58]}, "guest_off_its_site_Å": 0.02, "largest_move_of_a_host_atom_Å": 0.13, "the_cell's_moment_μB": 0, "highest_filled_orbital": {"eV": 0.53, "percent_on_the_guest": 12}, "lowest_empty_orbital": {"eV": 2.91, "percent_on_the_guest": 37}}, "0": {"nearest_atoms_Å": {"Se": [2.53, 2.59, 2.6, 3.06]}, "guest_off_its_site_Å": 0.68, "largest_move_of_a_host_atom_Å": 0.28, "the_cell's_moment_μB": 1, "moment_on_the_guest_μB": 0.58, "highest_filled_orbital": {"eV": 1.14, "percent_on_the_guest": 44}, "lowest_empty_orbital": {"eV": 2.72, "percent_on_the_guest": 51}}, "-1": {"nearest_atoms_Å": {"Se": [2.56, 2.62, 2.65], "Mg": [3.14, 3.17]}, "guest_off_its_site_Å": 0.93, "largest_move_of_a_host_atom_Å": 0.39, "the_cell's_moment_μB": 0, "highest_filled_orbital": {"eV": 1.71, "percent_on_the_guest": 48}, "lowest_empty_orbital": {"eV": 3.78, "percent_on_the_guest": 26}}}}, "DD-RSH-CAM": {"moments_and_shares": "Hirshfeld's and Voronoi's, in our DFT code", "nearest_atoms_of_the_replaced_atom_Å": {"Se": [2.48, 2.48, 2.48, 2.48]}, "by_charge": {"+3": {"nearest_atoms_Å": {"Se": [2.34, 2.35, 2.35, 2.35]}, "guest_off_its_site_Å": 0.01, "largest_move_of_a_host_atom_Å": 0.26, "the_cell's_moment_μB": 0, "highest_filled_orbital": {"eV": -0.4, "percent_on_the_guest": 0}, "lowest_empty_orbital": {"eV": 2.02, "percent_on_the_guest": 16}}, "+2": {"nearest_atoms_Å": {"Se": [2.47, 2.47, 2.48, 2.48]}, "guest_off_its_site_Å": 0.01, "largest_move_of_a_host_atom_Å": 0.17, "the_cell's_moment_μB": 1, "moment_on_the_guest_μB": 0.08, "highest_filled_orbital": {"eV": 0.48, "percent_on_the_guest": 14}, "lowest_empty_orbital": {"eV": 1.92, "percent_on_the_guest": 14}}, "+1": {"nearest_atoms_Å": {"Se": [2.56, 2.57, 2.58, 2.58]}, "guest_off_its_site_Å": 0.02, "largest_move_of_a_host_atom_Å": 0.13, "the_cell's_moment_μB": 0, "highest_filled_orbital": {"eV": 0.68, "percent_on_the_guest": 12}, "lowest_empty_orbital": {"eV": 3.62, "percent_on_the_guest": 38}}, "0": {"nearest_atoms_Å": {"Se": [2.54, 2.6, 2.6, 3.06]}, "guest_off_its_site_Å": 0.69, "largest_move_of_a_host_atom_Å": 0.27, "the_cell's_moment_μB": 1, "moment_on_the_guest_μB": 0.59, "highest_filled_orbital": {"eV": 1.22, "percent_on_the_guest": 44}, "lowest_empty_orbital": {"eV": 3.44, "percent_on_the_guest": 51}}, "-1": {"nearest_atoms_Å": {"Se": [2.56, 2.62, 2.65], "Mg": [3.13, 3.15]}, "guest_off_its_site_Å": 0.97, "largest_move_of_a_host_atom_Å": 0.39, "the_cell's_moment_μB": 0, "highest_filled_orbital": {"eV": 1.88, "percent_on_the_guest": 48}, "lowest_empty_orbital": {"eV": 4.55, "percent_on_the_guest": 28}}, "-2": {"nearest_atoms_Å": {"Se": [2.58, 2.67], "Mg": [2.82, 2.93, 3.07]}, "guest_off_its_site_Å": 1.51, "largest_move_of_a_host_atom_Å": 0.78, "the_cell's_moment_μB": 1, "moment_on_the_guest_μB": 0.63, "highest_filled_orbital": {"eV": 1.67, "percent_on_the_guest": 47}, "lowest_empty_orbital": {"eV": 3.81, "percent_on_the_guest": 50}}}}}, "structure": {"host": {"relaxed_in": "r²SCAN+rVV10", "relaxed_by": "our DFT code", "cell": {"a": 4.081, "c": 5.816}, "sites": [["Mg", "1a", 0, 0, 0], ["Zn", "1c", 0.5, 0.5, 0.5], ["Se", "2g", 0, 0.5, 0.2628]], "starting_structure": "an ordered model of a disordered alloy, made by putting other elements into a structure from the Materials Project or the Crystallography Open Database and relaxing it with the learned potential PET-OMat"}, "defect_in_r²SCAN+rVV10": {"supercell_vectors_Å": [[-4.081, -8.161, -5.816], [4.081, -8.161, 5.816], [-8.161, 4.081, 5.816]], "the_16_nearest_atoms_from_the_guest_by_charge_Å": {"+2": [["Se", 2.09, 0.01, -1.39], ["Se", -2.09, -0.01, -1.4], ["Se", -0.01, -2.11, 1.37], ["Se", -0.01, 2.1, 1.38], ["Mg", 2.1, 2.0, 2.95], ["Mg", 2.09, -2.02, 2.95], ["Mg", 2.02, -2.1, -2.96], ["Mg", -2.1, 2.01, 2.96], ["Mg", -2.11, -2.03, 2.95], ["Mg", -2.02, 2.11, -2.97], ["Mg", 2.02, 2.12, -2.96], ["Mg", -2.01, -2.11, -2.97], ["Zn", -4.18, 0.01, 0.1], ["Zn", 4.19, -0.01, 0.1], ["Zn", 0.01, 4.21, -0.1], ["Zn", 0.0, -4.21, -0.11]], "+1": [["Se", -2.14, 0.0, -1.46], ["Se", -0.02, -2.19, 1.4], ["Se", 2.15, 0.0, -1.46], ["Se", -0.02, 2.19, 1.41], ["Mg", 2.07, -2.05, 2.91], ["Mg", 2.06, 2.05, 2.92], ["Mg", -2.09, 2.05, 2.92], ["Mg", -2.1, -2.06, 2.93], ["Zn", 4.16, 0.0, 0.04], ["Mg", 2.04, -2.09, -2.97], ["Mg", -2.03, 2.09, -2.98], ["Mg", 2.04, 2.09, -2.97], ["Zn", -4.17, -0.01, 0.02], ["Mg", -2.04, -2.09, -2.97], ["Zn", 0.01, -4.19, -0.08], ["Zn", -0.01, 4.2, -0.08]], "0": [["Se", 1.72, 0.0, -1.9], ["Se", -0.57, 2.33, 1.05], ["Se", -0.56, -2.33, 1.05], ["Se", -2.5, 0.01, -1.72], ["Mg", 1.52, -2.03, 2.48], ["Mg", 1.51, 2.04, 2.48], ["Zn", 3.68, 0.02, -0.39], ["Mg", -2.62, -2.06, 2.52], ["Mg", -2.63, 2.07, 2.51], ["Se", 3.56, -2.04, 0.96], ["Se", 3.55, 2.05, 0.97], ["Mg", 1.49, 2.1, -3.35], ["Mg", 1.48, -2.09, -3.37], ["Se", 1.51, 0.0, 4.0], ["Zn", -0.51, -4.23, -0.48], ["Zn", -0.56, 4.24, -0.46]], "-1": [["Se", -0.02, 1.58, 2.05], ["Se", -2.38, -0.8, -0.84], ["Se", 2.4, -0.78, -0.89], ["Mg", 1.81, 1.3, -2.15], ["Mg", -1.88, 1.29, -2.14], ["Se", -0.02, -2.79, 1.99], ["Zn", -0.08, 3.55, 0.62], ["Se", 1.99, 3.39, -0.71], ["Se", -2.11, 3.39, -0.71], ["Se", -0.03, 1.31, -3.9], ["Mg", 2.03, -2.83, -2.29], ["Mg", -2.12, -2.86, -2.26], ["Mg", 2.01, 1.27, 3.55], ["Mg", -2.08, 1.29, 3.52], ["Zn", 4.22, -0.78, 0.71], ["Zn", -4.24, -0.81, 0.7]]}}}, "notes": {"on all the methods": ["Charges from +3 to −3 were calculated, in a supercell of 48 atoms whose images lie 10.8 Å apart. There, at one mean-value k-point, away from Γ, VASP relaxed 68 defect structures with PBEsol, and then, with r²SCAN+rVV10, the best at each charge that the defect held. A relaxation stops, often at its first step in the second functional, once it is predicted to gain under 4 meV more in the first or 8 meV in the second (16 after its first step), and that gain is counted. One that runs out of steps may have up to 50 meV left. The size correction (after Kumagai and Oba) uses a static permittivity of 7.8 to 8.1 by axis. Of the structures in PBEsol, 32 began from random distortions, at charges of +3, +2, +1, 0, −1 and −2. Where PBEsol left other forms near the best there, the lowest few were relaxed in r²SCAN+rVV10 too. Last, nine in PBEsol began from the best structure of a nearby charge. That stage found no clearly lower state that is counted.", "Only the nearest neighbours are listed, so longer bonds may be left out.", "Every value leaves out spin–orbit coupling, which in r²SCAN+rVV10 narrows the host's gap by 0.12 eV (5%).", "The host was relaxed with its symmetry kept. On a coarser k-mesh that both codes took, VASP's gap with the supercell's PAW files differs from our DFT code's in HSE06 by −0.015 eV (−0.5%), and in DD-RSH-CAM by −0.023 eV (−0.6%).", "DD-RSH-CAM's share of exact exchange comes from the electronic permittivity in r²SCAN, and wasn't made self-consistent. Fitted to the screening in the random-phase approximation on r²SCAN's bands, its inverse range is 1.19 Å⁻¹.", "The search can still miss a lower structure. In 91 settled defects of a random sample, twelve further random starting structures at each charge that they held lowered the least energy at some Fermi level by over 0.1 eV in 11, in r²SCAN's first supercell. The median of those falls was 0.4 eV (17% of the gap), and the largest 1.9 eV. Counting unstable charges too, 27 of 424 states fell by over 0.1 eV. This record's values include no such further random structures.", "To scale any error here, 0.1 eV is 3.4% of this crystal's gap in HSE06. The tests and other runs of ours that the methods' notes cite mostly used earlier builds of the programs."], "on r²SCAN+rVV10": ["Aligned by the mean electrostatic potential, HSE06's valence-band top lies 0.35 eV below r²SCAN+rVV10's, and its conduction-band bottom 0.18 eV above r²SCAN+rVV10's, whose gap is 2.42 eV with the supercell's settings. Unless it is said below, a deep level stays put while those edges move, so its depth changes by that edge's shift.", "With r²SCAN+rVV10, VASP also relaxed the states that are stable or nearly so in a larger supercell, of 96 atoms whose images lie 14.2 Å apart, and corrected them likewise. That changed their energies by −0.07 eV at +2, +0.01 eV at +1, +0.01 eV at 0, +0.01 eV at −1 and +0.13 eV at −2. The results include those changes, while the structures and the relaxation that follows a capture are the first cell's. Any other charge takes the change of the nearest one that was repeated. Counting from the valence-band top, the first cell alone gave (+2/+1) at 0.14 eV; (+1/0) at 1.83 eV; (0/−1) at 2.38 eV.", "At a charge of +2, with one unpaired electron and 85% of the atoms' spin on four Se and one As, it has 4 Se at 2.51 Å, where Zn had 4 Se at 2.46 Å. At a charge of +1, it has 4 Se at 2.59 Å, where Zn had 4 Se at 2.46 Å. At a charge of 0, with one unpaired electron and 65% of the atoms' spin on one As, it has 4 Se at 2.56 to 3.03 Å, where Zn had 4 Se at 2.46 Å, and lies 0.7 Å off the site. At a charge of −1, it has 3 Se at 2.59 to 2.67 Å and 2 Mg at 3.11 Å, where Zn had 4 Se at 2.46 Å (of which 1 Se is now 3.43 Å away), and lies 1.0 Å off the site.", "At a charge of −3 it or the atoms near it can rearrange, but the best such structure that was found misses being stable by 0.73 eV where it comes nearest: it has 4 Mg at 2.71 to 3.06 Å and 2 Se at 2.72 to 2.76 Å, where Zn had 4 Se at 2.46 Å (of which 2 Se are now 3.58 Å away), and lies 1.5 Å off the site, and one Se atom has moved 0.8 Å away from the defect's site.", "These energies put the crystal 29 meV per atom above its competing phases of other formulas, which is within the functional's error, so it is taken as level with them, which narrows the chemical potentials' range or fixes them.", "At a charge of 0 the defect can capture a hole from the valence-band top, which frees 1.84 eV. The atoms then move, by 6.6 amu^½ Å in mass-weighted distance, and give 0.90 eV to phonons, so the emission peaks at 0.94 eV. Of that relaxation, 0.10 eV is the correction for the cell's size, mostly for the ions' polarisation beyond it. The motion and its forces are only those within the cell. By the forces that set off that motion, the phonons' mean energy is 16 meV, and so the Huang–Rhys factor is 56. That makes the band 0.28 eV wide at half its height in the cold, and 0.52 eV at 300 K. The two states' parabolas cross 0.25 eV up, which is the classical barrier to capture without light. Any error in HSE06's gap passes into these energies. Stiff modes rule the phonons' mean energy, so the Huang–Rhys factor is a lower bound. In our tests of an earlier version of this method in GaN, emission peaks were 0.15 to 0.9 eV too low, or 4 to 26% of its gap.", "That near the valence-band top, and at so high a charge, (+2/+1) may not lie in the gap at all, given the error of the correction for the cell's size.", "With the Fermi level less than 0.15 eV above the valence-band top its energy is below zero, so it would form until it had pushed the Fermi level back.", "At a charge of +3, where it isn't stable, the last carriers may be the band's own, which only so small a cell holds near the defect. The size correction reaches 2.3 eV in the first supercell, so the energy at a charge of +3 and −3 is less sure. The level (+2/+1) lies inside r²SCAN's own valence band, and would leave the gap if it moved with that edge to HSE06's. HSE06 often makes so wide a gap too narrow, by a few tenths of an eV or, in the widest, by over 2 eV, so levels may lie further from one edge or both than is given, and one just inside the true gap may be missed. The edges' error also passes into the formation energies of charged states, and of those with a shallow or localised carrier.", "The chemical potentials rest on energies at 0 K in r²SCAN+rVV10, by our DFT code, of the elements, the host and any competing phases, each relaxed within its symmetry and searched for lower magnetic states in small cells. Those phases were picked from lists of known and predicted crystals by earlier calculations and learned potentials' estimates, so one may have been missed. Unmeasured cells that seem to be only the host with a little of the guest weren't counted."], "on HSE06": ["Our DFT code then relaxed the perfect cell and seven of the defect's structures in HSE06, on the same lattice but without dispersion forces. The perfect cell's atoms moved by up to 0.01 Å, which gained 0.00 eV, and the defect's structures were given the same moves beforehand. The valence-band top and the gap of 2.94 eV are HSE06's by our DFT code for the crystal's own cell, whose atoms were relaxed likewise, but on a k-mesh and with its symmetry kept. That hardly changed the gap.", "At each structure's end our DFT code searched for a lower electronic state, with the net spin free. The atoms were held in that search, so it can miss a state that is lower only once they have moved. For the states that count it found none more than 0.03 eV lower.", "With r²SCAN+rVV10, VASP also relaxed the states that are stable or nearly so in a larger supercell, of 96 atoms whose images lie 14.2 Å apart, and corrected them likewise. That changed their energies by −0.07 eV at +2, +0.01 eV at +1, +0.01 eV at 0, +0.01 eV at −1 and +0.13 eV at −2. HSE06 wasn't run in that cell, and its energies at those charges are given the same changes. Any other charge takes the change of the nearest one that was repeated.", "As the Fermi level rises through the gap, the defect's charge goes from +2 to +1, then 0, then −1. (+2/+1) lies 0.31 eV above the valence-band top and 2.64 eV below the conduction-band bottom. (+1/0) lies 1.89 eV above the valence-band top and 1.05 eV below the conduction-band bottom. (0/−1) lies 2.35 eV above the valence-band top and 0.59 eV below the conduction-band bottom.", "Counting from the valence-band top, the study from r²SCAN+rVV10's energies, in the same gap, has (+2/+1) at 0.22 eV; (+1/0) at 1.84 eV; (0/−1) at 2.37 eV.", "At a charge of +2, with one unpaired electron and 79% of the atoms' spin on four Se and one As, it has 4 Se at 2.47 Å, where Zn had 4 Se at 2.47 Å. At a charge of +1, it has 4 Se at 2.55 to 2.58 Å, where Zn had 4 Se at 2.47 Å. At a charge of 0, with one unpaired electron and 58% of the atoms' spin on one As, it has 4 Se at 2.53 to 3.06 Å, where Zn had 4 Se at 2.47 Å, and lies 0.7 Å off the site. At a charge of −1, it has 3 Se at 2.56 to 2.65 Å, where Zn had 4 Se at 2.47 Å (of which 1 Se is now 3.35 Å away), and lies 0.9 Å off the site.", "The defect's own relaxation in HSE06 gained 0.02 eV at +3, 0.02 eV at +2, 0.01 eV at +1, 0.01 eV at 0, 0.01 eV at −1, 0.01 eV at −2 and 0.01 eV at −3.", "At a charge of 0 the defect can capture a hole from the valence-band top, which frees 1.89 eV. The atoms then move, by 6.5 amu^½ Å in mass-weighted distance, and give 1.01 eV to phonons, so the emission peaks at 0.89 eV. Of that relaxation, 0.11 eV is the correction for the cell's size, mostly for the ions' polarisation beyond it. The motion and its forces are only those within the cell. By the forces that set off that motion, the phonons' mean energy is 17 meV, and so the Huang–Rhys factor is 60. That makes the band 0.31 eV wide at half its height in the cold, and 0.55 eV at 300 K. The two states' parabolas cross 0.19 eV up, which is the classical barrier to capture without light. Any error in HSE06's gap passes into these energies. Stiff modes rule the phonons' mean energy, so the Huang–Rhys factor is a lower bound. This hybrid's light, as it's calculated here, wasn't checked against measurement.", "HSE06 often makes so wide a gap too narrow, by a few tenths of an eV or, in the widest, by over 2 eV, so levels may lie further from one edge or both than is given, and one just inside the true gap may be missed."], "on DD-RSH-CAM": ["Our DFT code then relaxed the perfect cell and seven of the defect's structures in DD-RSH-CAM, on the same lattice but without dispersion forces. The perfect cell's atoms moved by up to 0.02 Å, which gained 0.04 eV, and the defect's structures were given the same moves beforehand. The valence-band top and the gap of 3.75 eV are DD-RSH-CAM's by our DFT code for the crystal's own cell, whose atoms were relaxed likewise, but on a k-mesh and with its symmetry kept. That widened the gap by 0.01 eV. DD-RSH-CAM's share of exact exchange falls from 100% at short range to 19% at long range, which is the inverse of the crystal's electronic permittivity, and is half way between at 0.4 Å.", "At each structure's end our DFT code searched for a lower electronic state, with the net spin free. The atoms were held in that search, so it can miss a state that is lower only once they have moved. For the states that count it found none more than 0.03 eV lower.", "With r²SCAN+rVV10, VASP also relaxed the states that are stable or nearly so in a larger supercell, of 96 atoms whose images lie 14.2 Å apart, and corrected them likewise. That changed their energies by −0.07 eV at +2, +0.01 eV at +1, +0.01 eV at 0, +0.01 eV at −1 and +0.13 eV at −2. DD-RSH-CAM wasn't run in that cell, and its energies at those charges are given the same changes. Any other charge takes the change of the nearest one that was repeated.", "As the Fermi level rises through the gap, the defect's charge goes from +3 to +2, then +1, then 0, then −1, then −2. (+3/+2) lies 0.28 eV above the valence-band top and 3.47 eV below the conduction-band bottom. (+2/+1) lies 0.78 eV above the valence-band top and 2.97 eV below the conduction-band bottom. (+1/0) lies 2.30 eV above the valence-band top and 1.45 eV below the conduction-band bottom. (0/−1) lies 2.80 eV above the valence-band top and 0.95 eV below the conduction-band bottom. (−1/−2) lies 3.73 eV above the valence-band top and 0.02 eV below the conduction-band bottom.", "Counting from the valence-band top, the study from r²SCAN+rVV10's energies, in HSE06's gap of 2.9 eV, has (+2/+1) at 0.22 eV; (+1/0) at 1.84 eV; (0/−1) at 2.37 eV. That puts (+2/+1) 2.72 eV, (+1/0) 1.10 eV and (0/−1) 0.57 eV below HSE06's conduction-band bottom.", "At a charge of +3, it has 4 Se at 2.35 Å, where Zn had 4 Se at 2.47 Å. At a charge of +2, with one unpaired electron and 81% of the atoms' spin on four Se and one As, it has 4 Se at 2.47 Å, where Zn had 4 Se at 2.47 Å. At a charge of +1, it has 4 Se at 2.56 to 2.58 Å, where Zn had 4 Se at 2.47 Å. At a charge of 0, with one unpaired electron and 59% of the atoms' spin on one As, it has 4 Se at 2.54 to 3.06 Å, where Zn had 4 Se at 2.47 Å, and lies 0.7 Å off the site. At a charge of −1, it has 3 Se at 2.56 to 2.65 Å, where Zn had 4 Se at 2.47 Å (of which 1 Se is now 3.40 Å away), and lies 1.0 Å off the site.", "At a charge of −3 it can rearrange, but the best such structure that was found misses being stable by 0.24 eV where it comes nearest: it has 2 Se at 2.69 to 2.74 Å and 4 Mg at 2.72 to 3.09 Å, where Zn had 4 Se at 2.47 Å (of which 2 Se are now 3.55 Å away), and lies 1.5 Å off the site, and one Se atom has moved 0.8 Å away from the defect's site.", "The defect's own relaxation in DD-RSH-CAM gained 0.05 eV at +3, 0.05 eV at +2, 0.02 eV at +1, 0.02 eV at 0, 0.02 eV at −1, 0.02 eV at −2 and 0.02 eV at −3.", "At a charge of 0 the defect can capture a hole from the valence-band top, which frees 2.30 eV. The atoms then move, by 6.6 amu^½ Å in mass-weighted distance, and give 1.07 eV to phonons, so the emission peaks at 1.24 eV. Of that relaxation, 0.11 eV is the correction for the cell's size, mostly for the ions' polarisation beyond it. The motion and its forces are only those within the cell. By the forces that set off that motion, the phonons' mean energy is 17 meV, and so the Huang–Rhys factor is 63. That makes the band 0.32 eV wide at half its height in the cold, and 0.56 eV at 300 K. The two states' parabolas cross 0.36 eV up, which is the classical barrier to capture without light. Any error in DD-RSH-CAM's gap passes into these energies. Stiff modes rule the phonons' mean energy, so the Huang–Rhys factor is a lower bound. This hybrid's light, as it's calculated here, wasn't checked against measurement.", "That near the valence-band top, and at so high a charge, (+3/+2) may not lie in the gap at all, given the error of the correction for the cell's size. That near the conduction-band bottom, and at so high a charge, (−1/−2) may not lie in the gap at all, given the error of the correction for the cell's size."]}, "run_times": ["HSE06 single point, with a search for lower states, in our DFT code, 2 runs (48 atoms): 84 to 129 s each on 8 vCPUs (AMD EPYC).", "HSE06 relaxation, with a search for lower states, in our DFT code, 8 runs (48 atoms): 86 to 608 s each on 8 vCPUs (AMD EPYC, Intel Xeon).", "HSE06 band edges of the host in our DFT code (4 atoms): 5 s on 16 vCPUs (AMD EPYC).", "HSE06 relaxation of the host's own cell in our DFT code (4 atoms): 27 s on 8 vCPUs (Intel Xeon).", "HSE06 band edges of the host in our DFT code (4 atoms): 19 s on 8 vCPUs (Intel Xeon).", "DD-RSH-CAM single point, with a search for lower states, in our DFT code, 2 runs (48 atoms): 105 to 221 s each on 8 vCPUs (AMD EPYC).", "DD-RSH-CAM relaxation, with a search for lower states, in our DFT code, 8 runs (48 atoms): 173 to 1,123 s each on 8 vCPUs (AMD EPYC, Intel Xeon).", "DD-RSH-CAM band edges of the host in our DFT code (4 atoms): 6 s on 16 vCPUs (AMD EPYC).", "DD-RSH-CAM relaxation of the host's own cell in our DFT code (4 atoms): 16 s on 8 vCPUs (Intel Xeon).", "DD-RSH-CAM band edges of the host in our DFT code (4 atoms): 14 s on 8 vCPUs (Intel Xeon).", "HSE06 single point of a reference in our DFT code, 2 runs (2 atoms): 15 to 28 s each on 8 vCPUs (AMD EPYC).", "r²SCAN+rVV10 single point, with a search for lower states, in our DFT code, 5 runs (48 atoms): 41 to 236 s each on 8 vCPUs (AMD EPYC, Intel Xeon).", "r²SCAN+rVV10 single point of a reference in our DFT code, 2 runs (2 atoms): 4 to 7 s each on 8 vCPUs (AMD EPYC, Intel Xeon).", "G₀W₀ of the host in our DFT code (4 atoms): 22 s on 16 vCPUs (Intel Xeon).", "G₀W₀ of a doped supercell in our DFT code, 2 runs (48 atoms): 44 to 154 s each on 16 vCPUs (AMD EPYC)."]}